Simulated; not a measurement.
{"formula": "CaNiPdAs2", "space_group": "I-4m2", "property": "Bader charges", "method": {"name": "r²SCAN, with Bader's analysis of the density", "program": "our DFT code", "known_error": "In our tests on over 100 crystals, our DFT code's and VASP's mean charges of an element differed by 0.01 e in the median, and by about 0.3 e at most, in perchlorates, where our DFT code's match a calculation with all the electrons."}, "notes": ["A Bader charge is not an oxidation state: in a salt it's usually smaller, and in an alloy it also counts how the atoms share the space.", "Our own script averages the atoms' charges, and gives any maximum of the density on a bond between two like atoms of a non-metal or metalloid to those atoms.", "Electrons between the atoms, as in an electride, count as an atom's unless the density has a maximum there."], "structure": {"cell": {"a": 4.185, "c": 10.109}, "sites": [["Ca", "2a", 0, 0, 0], ["Ni", "2c", 0, 0.5, 0.25], ["Pd", "2d", 0, 0.5, 0.75], ["As", "4e", 0, 0, 0.3756]], "relaxed_in": "r²SCAN", "starting_structure": "a calculated one from the Open Quantum Materials Database"}, "values": {"mean_charges_e": {"Ca": 1.43, "Ni": 0.01, "Pd": -0.41, "As": -0.52}, "mean_basin_volumes_Å3": {"Ca": 13.6, "Ni": 14.2, "Pd": 18.8, "As": 21.0}}, "ground_state": {"method": "r²SCAN", "program": "our DFT code", "energy_above_hull_meV_per_atom": 54, "magnetic_order": "none"}, "run_times": {"this_property": ["Our DFT code, r²SCAN single point with Bader charges (5 atoms, 972 k-points): 24 s on 4 vCPUs (AMD EPYC)."]}}